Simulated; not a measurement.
{"formula": "Pd(BF4)F", "space_group": "P4/n", "property": "relaxed structure and formation energy", "method": {"name": "r²SCAN", "program": "dft", "known_error": "On oxides and halides in our tests, it missed measured formation enthalpies by 0.07 eV per atom and volumes by 1% on average. Its competing phases and elements may have used any of our builds. Put on one zero, their energies agreed within 0.13 meV per atom in nine of ten, but about one magnetic run in fifty ended in another state."}, "notes": ["The hull is built from a list of measured and predicted phases of these elements, in the same method. Most of those were relaxed by a learned potential and then loosely by DFT, which in a few left the potential's cell as it was.", "In our tests the cohesive energies of 22 transition metals missed by 0.4 eV per atom on average, and a compound carries its elements' errors in proportion.", "A label such as F1 counts that element's sites, in the structure's order.", "The formation energy is relative to fcc Pd (ferromagnetic in r²SCAN, unlike the real metal; the moments lower that metal by about 10 meV per Pd atom), α-rhombohedral B and F₂ molecules.", "Its gap is called direct or indirect in the zone of the magnetic cell, which is twice as large as the crystal's primitive cell and folds its bands.", "r²SCAN can choose the wrong magnetic order, or give one to a crystal that really has none."], "caution": "Some of these results are doubtful; see the notes after them.", "structure": {"origin_choice": 2, "cell": {"a": 6.504, "c": 4.145}, "sites": [["Pd", "2c", 0.25, 0.25, 0.183], ["B", "2a", 0.25, 0.75, 0], ["F", "2c", 0.25, 0.25, 0.6833], ["F", "8g", 0.0876, 0.6827, 0.8041]], "relaxed_in": "r²SCAN", "before_relaxation": {"source": "a calculated one, made by putting other elements into a structure from the Materials Project or the Crystallography Open Database and relaxing it with the learned potential PET-OMat", "space_group": "P4/n", "origin_choice": 2, "cell": {"a": 6.706, "c": 4.148}, "sites": [["Pd", "2c", 0.25, 0.25, 0.1737], ["B", "2a", 0.25, 0.75, 0], ["F", "2c", 0.25, 0.25, 0.6745], ["F", "8g", 0.0863, 0.6958, 0.8017]]}}, "values": {"formation_energy_eV_per_atom": -2.326, "energy_above_hull_meV_per_atom": 0, "cohesive_energy_eV_per_atom": 4.42, "band_gap_eV": 1.53, "gap_is_direct": true, "least_direct_gap_eV": 1.53, "density_g_per_cm3": 4.02, "volume_Å3_per_atom": 12.53, "magnetic_order": "antiferromagnetic", "kind_of_order_is_decided_in_this_method": true, "net_moment_μB_per_formula_unit": 0.0, "dimensions_of_bonding": 3, "is_polar": false, "nearest_neighbours_Å": {"B–F": 1.4, "Pd–F": 2.07}, "neighbours": {"Pd": "6 F (2 at 2.07 and 4 at 2.24 Å) [PdF₆ octahedron]", "B": "4 F at 1.40 Å", "F1": "2 Pd at 2.07 Å (180° apart)", "F2": "1 B at 1.40 Å and 1 Pd at 2.24 Å (B–F–Pd 132°)"}, "lowest_mixture_of_other_formulas": [{"formula": "BF3", "space_group": "P2_1/c", "share_of_atoms": 0.571, "formation_energy_eV_per_atom": -2.998, "structure_is_from": "the Materials Project"}, {"formula": "PdF2", "space_group": "Pa-3", "share_of_atoms": 0.429, "formation_energy_eV_per_atom": -1.412, "structure_is_from": "the Materials Project"}], "energy_above_that_mixture_meV_per_atom": -7}, "notes_on_the_results": {"notes": ["DFT reaches this structure both by itself and after a learned potential has taken the relaxation's first steps. No distortion of lower symmetry was looked for, except any that an order of spins or orbitals brings, so the crystal may be unstable against one.", "Through its 6 F, Pd shares corners with 2 Pd (Pd–F–Pd 180°) and 4 B. Through its 4 F, B shares corners with 4 Pd.", "The PdF₂ in the mixture lies 2 meV per atom below its usual form, which is in space group P4_2/mnm (COD 2310524).", "Another structure of this formula, one from Alexandria in space group C2/c, lies 36 meV per atom above the crystal.", "The relaxed crystal is itself among the listed phases, one from our own calculations.", "Without a U, the gap in r²SCAN of a compound with moments on an open d shell can be several times too narrow."]}, "run_times": {"relaxation_and_ground_state": ["The learned potential PET-MAD, first guess at the structure, which DFT may not use (14 atoms): 13 s on 4 vCPUs (AMD EPYC).", "r²SCAN single point, 7 runs (14 atoms): from 8 s (54 k-points, spin-polarised) to 20 s (192 k-points, spin-polarised) on 4 vCPUs (AMD EPYC), summing to 87 s.", "r²SCAN single point, 7 runs (28 atoms, spin-polarised): from 7 s (64 k-points, light settings) to 17 s (108 k-points) on 16 vCPUs (AMD EPYC), summing to 76 s.", "r²SCAN relaxation, 3 runs (spin-polarised): from 10 s (14 atoms, 48 k-points, 6 steps) to 15 s (28 atoms, 3×3×3 k-mesh, 5 steps) on 16 vCPUs (AMD EPYC), summing to 39 s.", "r²SCAN single point with band energies, 2 runs (28 atoms, 108 k-points, spin-polarised): 17 s (bands at 44 k-points) and 30 s (bands at 78 k-points) on 16 vCPUs (AMD EPYC).", "Together these used 50 vCPU-minutes."]}}